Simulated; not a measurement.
{"step": "Si• + HF → Si–F + H", "site": "a dangling bond on Si, backed by two Si and one O", "place": "1.2 Å into the Si from interface 1, Si(001) under SiO₂", "stack": "SiO₂ on Si(001)", "series": ["a molecule that passivates one dangling bond and frees an H atom (at H133, a dangling bond on Si, backed by two Si and one O) in a stack of SiO₂ on Si(001), by the molecule", "the step X• + HF → X–F + H (X is the site's own atom), at the dangling bonds in a stack of SiO₂ on Si(001)"], "model": "The clean cell has 258 atoms and is 12.2 × 12.2 Å in the plane. It repeats 18 Å of Si and 12 Å of amorphous SiO₂, with no vacuum. In the plane the Si has r²SCAN's lattice constant (a = 5.444 Å). The film is one small, fully bonded network of about 2.3 g/cm³, which stands in for the glass. The channel's atoms with one, two and three bonds to O number 2, 6 and 2 at interface 1, and 4, 5 and 2 at interface 2. The cell is one of 48 networks that were annealed by switching bonds under a model of springs, with six H atoms on chosen sorts of site. The learned potential PET-MAD relaxed the lowest, and r²SCAN chose among eight for a low energy, a clean gap, a small field in the channel and a usual density. The cell was aged until 47 anneals and pushes with PET-MAD proposed nothing that r²SCAN put 0.01 eV lower. r²SCAN then relaxed its atoms and its period. A real interface has many local structures, and this is only one.", "method": "Plane-wave PAW DFT in our DFT code, with waves that fade out about a cutoff of 510 eV and end at 561, the one k-point (¼, ¼, ¼) and 0.01 eV of Gaussian smearing. A model of springs sketched routes for this step, with its possible partners and the sides from which they meet. PET-MAD and another learned potential followed those, and proposed 5 routes. The meta-GGA r²SCAN took a single point at each one's top, and relaxed the ends of the lowest 4, with all atoms free in a fixed lattice. It ran a climbing-image nudged elastic band of five inner images on 3 of them, and the one with about the lowest top is given, with a preference for the named bonds and for low ends. The screened hybrid HSE06 then relaxed that route's ends and band again. The values in the double range-separated hybrid HISS and the long-range corrected hybrid LC-ωPBE are single points on HSE06's structures. The values in r²SCAN+rVV10 and the GGA RPBE are single points on r²SCAN's structures. The periodic images of each stage's fitted dipole are removed by this study's own model of layered dielectrics. Every functional's start, top and end were solved with a search for lower electronic states. This is one step at one site of one model, and another mechanism can be lower. The energies have no vibrations, tunnelling or temperature.", "known_errors": "Against 10 measured activation energies of H₂'s reaction with dangling bonds and of the H's loss, with zero-point terms, HSE06 was 0.35 eV off on average (16% of their size). That missed our marks, but beat predicting no change between like cases. The others' mean misses were: HISS 0.36 eV (17%), r²SCAN 0.39 eV (18%). At the Si and Ge of a channel, its barriers counted from H₂ in the gas were on average 0.33 eV too low (21%), and its energies to free an H atom 0.48 eV too high (18%). Some of the measured barriers count from H₂ dissolved in the oxide, which could move that first error by 0.1 eV (6%) either way. Those are all in Si, SiGe, SiC or SiO₂, and no other material's, passivant's or step's energy was checked. In 162 cases drawn at random, a wider search from another seed found a top over 0.1 eV lower in r²SCAN for 11, by up to 1.05 eV (65% of its barrier). In 124 cases, VASP's r²SCAN barrier on the same structures differed by 0.01 eV on average (0.9%). A site alone was relaxed once from the clean stack's structure, with no search for lower forms. ", "notes": ["In HSE06 and r²SCAN the H that is given off ends bonded to Si124, and not as a free atom.", "In r²SCAN the path passes a well of at least 0.23 eV, so it is more than one step, and only one of its tops was climbed."], "conventions": "The reaction energy is the end's less the start's. Each is this route's own local minimum, with the reactants or the products side by side, and their lowest form can lie well under it. Atoms keep their numbers in the clean stack, but for added ones and the site's own H, which follow those, and z runs across the layers. Each near atom is given in one periodic image, so a bond may cross the cell's edge. An IAO charge is an atom's charge in our DFT code's intrinsic atomic orbitals.", "bonds_in_HSE06": {"broken": ["Si113–Si124", "F259–H260"], "formed": ["Si124–H260", "Si128–F259"]}, "barrier_eV": {"HSE06": 0.9, "HISS": 1.06, "LC-ωPBE": 1.14, "r²SCAN": 0.87, "r²SCAN+rVV10": 0.86, "RPBE": 0.74}, "reverse_barrier_eV": {"HSE06": 1.87, "HISS": 2.07, "LC-ωPBE": 2.14, "r²SCAN": 1.94, "r²SCAN+rVV10": 1.9, "RPBE": 1.75}, "reaction_energy_eV": {"HSE06": -0.96, "HISS": -1.01, "LC-ωPBE": -1.0, "r²SCAN": -1.07, "r²SCAN+rVV10": -1.04, "RPBE": -1.01}, "eV over the neutral dangling bond alone and HF in the gas": {"start": {"HSE06": -0.18, "HISS": -0.22, "LC-ωPBE": -0.19, "r²SCAN": -0.34, "r²SCAN+rVV10": -0.49, "RPBE": 0.13}, "top": {"HSE06": 0.73, "HISS": 0.84, "LC-ωPBE": 0.95, "r²SCAN": 0.52, "r²SCAN+rVV10": 0.37, "RPBE": 0.87}, "end": {"HSE06": -1.14, "HISS": -1.23, "LC-ωPBE": -1.19, "r²SCAN": -1.42, "r²SCAN+rVV10": -1.53, "RPBE": -0.88}}, "eV over the neutral passivated site alone and a free H atom": {"start": {"HSE06": 0.07, "HISS": 0.15, "LC-ωPBE": 0.21, "r²SCAN": -0.02, "r²SCAN+rVV10": -0.1, "RPBE": 0.13}, "top": {"HSE06": 0.97, "HISS": 1.2, "LC-ωPBE": 1.35, "r²SCAN": 0.85, "r²SCAN+rVV10": 0.76, "RPBE": 0.87}, "end": {"HSE06": -0.9, "HISS": -0.86, "LC-ωPBE": -0.79, "r²SCAN": -1.09, "r²SCAN+rVV10": -1.15, "RPBE": -0.88}}, "reaction_energy_between_the_separated_parts_eV": {"HSE06": -0.25, "HISS": -0.36, "LC-ωPBE": -0.4, "r²SCAN": -0.32, "r²SCAN+rVV10": -0.39, "RPBE": 0.0}, "agreement_of_the_functionals": {"spread_of_the_barrier": "0.40 eV, or 44% of HSE06's barrier", "all_give_the_reaction_energy_one_sign": true}, "paths": {"HSE06": {"distance_along_it_angstrom": [0.0, 2.81, 4.56, 7.35, 9.44, 10.72, 12.59], "uncorrected_energy_eV": [0.0, 0.35, 0.25, 0.19, 0.9, -0.74, -0.96], "lengths_angstrom": {"Si113–Si124": [2.38, 2.38, 2.38, 2.38, 2.4, 2.36, 3.01], "Si124–H260": [3.48, 5.33, 6.07, 4.35, 3.26, 2.69, 1.52], "Si128–F259": [3.15, 2.51, 2.52, 2.73, 1.79, 1.59, 1.59], "F259–H260": [0.94, 0.94, 0.95, 0.95, 1.1, 2.44, 2.96]}}, "r²SCAN": {"distance_along_it_angstrom": [0.0, 2.36, 4.87, 7.48, 9.67, 11.68, 13.57], "uncorrected_energy_eV": [0.0, 0.4, 0.2, 0.42, 0.19, 0.87, -1.07], "lengths_angstrom": {"Si113–Si124": [2.38, 2.39, 2.38, 2.38, 2.38, 2.41, 2.97], "Si124–H260": [3.46, 5.01, 6.25, 5.31, 4.27, 3.29, 1.52], "Si128–F259": [3.16, 2.63, 2.63, 2.89, 2.75, 1.82, 1.6], "F259–H260": [0.95, 0.94, 0.95, 0.93, 0.96, 1.07, 2.95]}}}, "hydrogen's_vibrations_in_r²SCAN": {"moving_atoms_with_all_others_held": ["H260"], "harmonic_modes_per_cm": {"start": [667, 788, 3363], "top": [292, 377, 869], "end": [595, 660, 1958]}, "note": "The top's unstable mode needs atoms that are held here, so it isn't among these, and the top's zero-point term keeps a mode too many.", "zero_point_energy_to_add_eV": {"barrier": {"H": -0.203, "D": -0.144}, "reverse_barrier": {"H": -0.104, "D": -0.073}, "reaction_energy": {"H": -0.099, "D": -0.07}}}, "rates": {"about": "Estimates as (kT/h) exp(−barrier/kT), with any zero-point term above, and with no entropy or tunnelling. They are for atoms that already lie as at that end, so the supply of a reactant isn't in them. A barrier under 0.15 eV has none, nor has a path with no top between its ends, or an end that is held or that lies over a dip. The isotope ratio is from the harmonic partition functions of the modes above. An error of 0.1 eV is a factor of 18 at 125 °C, and of 6 at 400 °C.", "forward at 125 °C": {"log10_per_second": {"HSE06": 4.1, "HISS": 2.1, "LC-ωPBE": 1.1, "r²SCAN": 4.5, "r²SCAN+rVV10": 4.6, "RPBE": 6.1}, "spread_in_decades": 5.0, "rate_over_that_with_D_for_every_moving_H": 4.3}, "forward at 400 °C": {"log10_per_second": {"HSE06": 7.9, "HISS": 6.7, "LC-ωPBE": 6.1, "r²SCAN": 8.2, "r²SCAN+rVV10": 8.2, "RPBE": 9.1}, "spread_in_decades": 3.0, "rate_over_that_with_D_for_every_moving_H": 2.1}, "reverse at 125 °C": {"log10_per_second": {"HSE06": -9.4, "HISS": -12.0, "LC-ωPBE": -12.9, "r²SCAN": -10.3, "r²SCAN+rVV10": -9.8, "RPBE": -7.9}, "spread_in_decades": 5.0, "rate_over_that_with_D_for_every_moving_H": 1.9}, "reverse at 400 °C": {"log10_per_second": {"HSE06": -0.1, "HISS": -1.6, "LC-ωPBE": -2.1, "r²SCAN": -0.6, "r²SCAN+rVV10": -0.3, "RPBE": 0.8}, "spread_in_decades": 2.9, "rate_over_that_with_D_for_every_moving_H": 1.3}}, "electrons_in_HSE06": {"gap of Si, eV": 1.13, "start": {"iao_charges": {"F259": -0.51, "H260": 0.46, "Si128": 0.56}, "hirshfeld_spins": {"Si128": 0.56}, "localised orbitals over the valence edge of Si": [{"eV": 0.03, "spin": "up", "filling": 1.0, "largest_shares": {"Si128": 0.39, "Si112": 0.08, "Si117": 0.07}}]}, "top": {"iao_charges": {"F259": -0.41, "H260": 0.27, "Si128": 0.95}, "hirshfeld_spins": {"H260": 0.19, "F259": 0.1, "Si128": 0.06, "Si118": 0.06}, "localised orbitals over the valence edge of Si": [{"eV": 0.86, "spin": "up", "filling": 1.0, "largest_shares": {"H260": 0.29, "F259": 0.08, "Si128": 0.04}}]}, "end": {"iao_charges": {"F259": -0.53, "H260": -0.06, "Si128": 1.15}, "hirshfeld_spins": {"Si113": 0.4, "Si124": 0.06}, "localised orbitals over the valence edge of Si": [{"eV": 0.91, "spin": "down", "filling": 0.0, "largest_shares": {"Si113": 0.33, "Si124": 0.06, "H260": 0.05}}]}}, "ends_in_HSE06": {"start": [{"atom": "F259", "bonds_angstrom": {"H260": 0.944}}, {"atom": "H260", "bonds_angstrom": {"F259": 0.944}}, {"atom": "Si128", "bonds_angstrom": {"O181": 1.64, "Si112": 2.32, "Si117": 2.329}, "bond_angles_degrees": [104.2, 105.0, 113.5]}], "end": [{"atom": "F259", "bonds_angstrom": {"Si128": 1.593}}, {"atom": "H260", "bonds_angstrom": {"Si124": 1.517}}, {"atom": "Si128", "bonds_angstrom": {"F259": 1.593, "O181": 1.62, "Si112": 2.327, "Si117": 2.328}, "bond_angles_degrees": [104.9, 106.0, 108.0, 111.5, 112.2, 113.7]}]}, "near_atoms_in_HSE06_angstrom": {"start": {"H260": [-0.18, 1.05, 1.07], "F259": [-0.56, 0.19, 0.95], "Si128": [1.55, -1.26, -0.88], "Si117": [-0.38, -1.63, -2.12], "O216": [0.42, 2.58, 0.87], "Si118": [-1.61, 1.87, -1.81], "Si127": [-2.31, -1.76, -0.79], "Si129": [0.13, 3.05, -0.7], "O239": [-1.89, -2.55, 0.6], "Si124": [-3.21, 0.52, -0.55], "O181": [2.0, -2.74, -0.34], "O221": [-0.72, 1.0, 3.62], "O199": [-0.06, -1.53, 3.61], "Si112": [3.35, -0.55, -2.15], "O213": [1.84, 0.34, 3.61], "Si162": [0.37, -0.08, 4.14], "Si153": [0.9, 3.63, 2.05], "O232": [-3.1, 1.58, 2.65], "Si148": [-4.13, 0.81, 1.67], "O222": [1.99, 2.85, 2.9], "O256": [4.71, 0.24, 0.64], "Si145": [-2.2, 1.52, 3.99], "Si107": [0.24, -3.49, -3.45], "Si130": [2.51, -4.25, -0.69], "O176": [-4.42, -0.68, 2.28], "Si113": [-5.15, 0.58, -1.93]}, "top, those over 0.1 Å from the start": {"H260": [0.0, 0.0, 0.0], "F259": [1.01, -0.33, 0.29], "Si128": [1.54, -1.37, -1.07]}, "end, those over 0.1 Å from the start": {"H260": [-1.51, 0.49, 0.66], "F259": [1.31, -0.34, 0.35], "O239": [-1.79, -2.63, 0.59], "Si124": [-2.75, 0.46, -0.21], "O221": [-0.79, 0.92, 3.56], "O232": [-3.22, 1.59, 2.76]}}, "other_routes_in_r²SCAN": ["Its top lies 0.00 eV over the given one's.", "Its top lies 0.01 eV over the given one's."], "run_times": ["r²SCAN relaxation in our DFT code (258 atoms): 66 s on 16 vCPUs (AMD EPYC).", "r²SCAN single point with a search for lower states in our DFT code, 6 runs (257 to 259 atoms): 119 to 508 s each on 16 vCPUs (AMD EPYC, Intel Xeon).", "sketches of the reaction's routes from a model of springs: 6 s on 2 vCPUs (AMD EPYC).", "searches for saddles and their ends with a learned potential, and not DFT (259 atoms): 97 s on one shared H100.", "r²SCAN single point in our DFT code, 5 runs (259 atoms): 69 to 124 s each on 16 vCPUs (AMD EPYC, Intel Xeon).", "r²SCAN relaxation of a reaction's end in our DFT code, 10 runs (257 to 259 atoms): 77 to 566 s each on 16 vCPUs (AMD EPYC, Intel Xeon).", "search of the reaction's routes with the learned potential PET-MAD (259 atoms): 1,970 s on 16 vCPUs (AMD EPYC).", "r²SCAN elastic band in our DFT code, 3 runs (259 atoms): 1,604 to 3,293 s each on 32 vCPUs (AMD EPYC, Intel Xeon).", "HSE06 relaxation in our DFT code (258 atoms): 20 s on one H100.", "HSE06 single point with a search for lower states in our DFT code, 6 runs (257 to 259 atoms): 34 to 52 s each on one H200.", "HSE06 relaxation of a reaction's end in our DFT code, 4 runs (257 to 259 atoms): 14 to 23 s each on one H200.", "HSE06 elastic band in our DFT code (259 atoms): 331 s on one H200.", "HISS single point with a search for lower states in our DFT code, 6 runs (257 to 259 atoms): 47 to 69 s each on one H200.", "RPBE single point with a search for lower states in our DFT code, 6 runs (257 to 259 atoms): 65 to 284 s each on 16 vCPUs (AMD EPYC, Intel Xeon).", "r²SCAN+rVV10 single point with a search for lower states in our DFT code, 6 runs (257 to 259 atoms): 100 to 257 s each on 16 vCPUs (AMD EPYC, Intel Xeon).", "LC-ωPBE single point with a search for lower states in our DFT code, 6 runs (257 to 259 atoms): 83 to 160 s each on one H200.", "r²SCAN displacements of hydrogen in our DFT code, 3 runs (259 atoms): 303 to 717 s each on 16 vCPUs (AMD EPYC, Intel Xeon)."]}